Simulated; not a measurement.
{"material": "amorphous Al₅₈Sc₂₂Si₂₀ oxide", "family": "amorphous high-κ oxides", "design": {"base": "Al", "second": "Si", "second_percent": 20, "third": "Sc", "third_percent": 22, "fourth": null, "fourth_percent": 0, "nitrogen": 0}, "nominal_atomic_percent": {"Al": 22.31, "O": 61.54, "Sc": 8.46, "Si": 7.69}, "method": "The learned potential PET-MAD-S 1.6 cooled 6 melts of about 100 atoms (starting temperature 3100 to 3900 K) at 69 to 85 K/ps, with its pressure corrected to DFT's, to 45% of their starting temperature, and then to 300 K in a few ps. r²SCAN+rVV10 then relaxed each glass's atoms and volume at 0 K. Springs kept the hot anions from pairing. So fast a quench leaves more disorder than a real glass has, and the composition may really crystallise or unmix. VASP then calculated the cells in r²SCAN+rVV10 at one k-point, without spin. A learned potential proposes how the ions follow a strain or a field, and directions in which it slides are pinned. That can leave one cell's modulus a fifth too high. The moduli are Voigt's averages, an upper bound. Neighbours are counted within 1.32 times the cation's usual distance to its three nearest anions, and their means are over the cations. The mean bond length averages each kind of bond's median. The formation energy is from the elements' crystals and molecules, with no correction. The electrons' responses are plain r²SCAN's. The spectrum is of independent electrons on a finer mesh, with the empty bands raised by HSE06's shift. Tauc's line is fitted where α is 30,000 to 200,000 per cm, and no gap is given where it ends well below the cells' lowest transitions. The index is at 633 nm, from ε∞ in a finite field, with that spectrum's dispersion.", "check_against_measurements": {"summary": "Against measurements on dense films and bulk glasses of oxides and oxynitrides, this method's mean error, and its root-mean-square error in a change, were: density 1% low and 5% (45 cases); Young's modulus 18% low and 21% (29 cases); index 1% high and 3% (34 cases); dielectric constant κ 3% low and 37% (76 cases); Tauc gap 13% low and 23% (31 cases, and 1 with no value). Over amorphous materials of all sorts, they were 1% high and 2% for 50 bond lengths, and 1% high and 13% for 53 coordination numbers. No formation energy or thermal conductivity was compared.", "properties": {"density": {"bar": "met", "least_change_taken_as_resolved": "12%"}, "Young's modulus": {"bar": "missed, with an error in a change of 21% (23% among films), against a bar of 11% and 64% for predicting no change", "least_change_taken_as_resolved": "26%"}, "refractive index": {"bar": "missed, with an error in a change of 4.1% among films, against a bar of 3.5% and 19% for predicting no change", "least_change_taken_as_resolved": "7%"}, "dielectric constant κ": {"bar": "missed, with an error in a change of 37% (45% among films), against a bar of 15% and 90% for predicting no change", "least_change_taken_as_resolved": "57%"}, "Tauc gap": {"bar": "missed, with an error in a change of 23%, against a bar of 9% and 39% for predicting no change", "least_change_taken_as_resolved": "26%"}, "mean bond length": {"bar": "missed, with an error in a change of 2.7% among films, against a bar of 2% and 22% for predicting no change", "least_change_taken_as_resolved": "4%"}, "mean coordination number": {"bar": "missed, with an error in a change of 13% (15% among films), against a bar of 10% and 69% for predicting no change", "least_change_taken_as_resolved": "17%"}}}, "density_g_per_cm3": {"mean": 3.085, "standard_error": 0.048, "cells": 6}, "youngs_modulus_gpa": {"mean": 126.592, "standard_error": 5.739, "cells": 6}, "refractive_index": {"mean": 1.709, "standard_error": 0.013, "cells": 4}, "static_dielectric_constant": {"mean": 8.405, "standard_error": 0.243, "cells": 4}, "tauc_gap_ev": {"mean": 6.012, "standard_error": 0.081, "cells": 4}, "mean_coordination": {"mean": 4.655, "standard_error": 0.039, "cells": 6}, "mean_bond_length_angstrom": {"mean": 1.856, "standard_error": 0.004, "cells": 6}, "formation_energy_ev_per_atom": {"mean": -3.282, "standard_error": 0.005, "cells": 6}, "neighbours": {"Al": {"O": {"number": 4.415, "median_distance_angstrom": 1.795}}, "O": {"Al": {"number": 1.606, "median_distance_angstrom": 1.795}, "Sc": {"number": 0.809, "median_distance_angstrom": 2.117}, "Si": {"number": 0.496, "median_distance_angstrom": 1.628}}, "Sc": {"O": {"number": 5.882, "median_distance_angstrom": 2.117}}, "Si": {"O": {"number": 4.0, "median_distance_angstrom": 1.628}}}, "spectrum": {"note": "Near and below the gap it includes the defect states that so fast a quench leaves.", "photon_energy_ev": [5.0, 5.5, 6.0, 6.5, 7.0, 7.5, 8.0, 8.5, 9.0], "epsilon_2": [0.0, 0.001, 0.037, 0.178, 0.558, 1.158, 1.723, 2.082, 2.307]}, "notes_on_the_results": {"remarks": ["HSE06's highest filled and lowest empty levels at Γ, which may be a defect's, lie 5.59, 5.62, 5.59, 5.31 eV apart in the cells. It puts the six levels on each side of the gap 1.38 eV further apart, on average, than r²SCAN does.", "Tauc's line is fitted to the cells' mean r²SCAN spectrum of independent electrons, raised by that much, where α is 30,000 to 200,000 cm⁻¹. α first reaches 10,000 cm⁻¹ at 6.25 eV and 100,000 cm⁻¹ at 7.05 eV.", "The cells' own indices are 1.710, 1.730, 1.725, 1.672, and those cells' mean density is 3.040 g/cm³."]}, "run_times": ["melt and quench on the learned potential PET-MAD-S 1.6, 6 runs (99 to 104 atoms): 4,515 to 9,089 s each on 4 vCPUs (AMD EPYC).", "r²SCAN+rVV10 relaxation in VASP, 6 runs (99 to 104 atoms): 271 to 1,099 s each on 16 vCPUs (AMD EPYC, Intel Xeon).", "r²SCAN response to a field in VASP, 4 runs (99 to 104 atoms): 768 to 1,980 s each on 16 vCPUs (AMD EPYC, Intel Xeon).", "r²SCAN+rVV10 force constants in VASP, 4 runs (99 to 104 atoms): 465 to 578 s each on 16 vCPUs (AMD EPYC, Intel Xeon).", "r²SCAN+rVV10 elastic constants in VASP, 6 runs (99 to 104 atoms): 606 to 1,237 s each on 16 vCPUs (AMD EPYC, Intel Xeon).", "HSE06 levels in VASP, 4 runs (99 to 104 atoms): 117 to 178 s each on 16 vCPUs (AMD EPYC, Intel Xeon).", "r²SCAN optical spectrum in VASP, 4 runs (99 to 104 atoms): 389 to 767 s each on 16 vCPUs (AMD EPYC, Intel Xeon)."]}